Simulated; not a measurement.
{"formula": "C6H4CuN6O2", "space_group": "P2_1/m", "property": "one free layer's structure and bands, and the energy to peel it off the crystal", "method": {"name": "r²SCAN+rVV10", "program": "dft", "known_error": "Layers with moments or a Hubbard U are all but untested against measurement, and in our tests of r²SCAN+rVV10 on others its exfoliation energies lay within the wide scatter of measurements for three crystals and 35% under the one measurement for a fourth, the gaps of 11 monolayers were on average a fifth narrower than tunnelling spectra give on a substrate (which itself narrows them), and the ionisation energies of three dichalcogenides were within 0.15 eV of the usual values on a substrate, so that with the narrow gaps their affinities came out 0.4 to 0.6 eV too large, while wide-gap BN's ionisation energy was 1.5 eV too small."}, "notes": ["The gap is called direct or indirect in the zone of the layer's magnetic cell.", "X lies along the layer's a, and Y along its b.", "The layer is polar, so its ionisation energies and affinities are for its lower face and then its upper one, by the heights in its structure.", "The layer's values leave out spin–orbit coupling.", "The free layer keeps the order of spins that it has within the crystal, and no other was tried.", "The shortest contact between the crystal's layers is H–H.", "The layer was relaxed with about 14 Å of vacuum between its images, keeping its symmetry, and wasn't tested for distortions or unstable vibrations. Its cell is converged to about 0.3% by its stress, with any steps made between relaxations in fixed cells.", "The space group and the ground state are the bulk crystal's, as are the sizes of the errors in the later notes, though their warnings about the method hold for the layer too.", "The remaining notes are on the crystal's structure and ground state.", "Without a U, the gap in r²SCAN+rVV10 of a compound with moments on an open d shell can be several times too narrow.", "r²SCAN+rVV10 can choose the wrong magnetic order, or give one to a crystal that really has none."], "caution": "Some of these results are doubtful; see the notes after them.", "values": {"exfoliation_energy_meV_per_Å2": 19.3, "exfoliation_energy_meV_per_atom": 38, "layer_band_gap_eV": 1.57, "layer_gap_is_direct": null, "layer_least_direct_gap_eV": 1.65, "layer_least_direct_gap_at": "Γ", "layer_ionisation_energy_eV": [5.81, 6.71], "layer_electron_affinity_eV": [4.24, 5.13], "layer_step_in_vacuum_level_eV": 0.89, "layer_magnetic_order": "antiferromagnetic", "layer_thickness_between_outermost_nuclei_Å": 4.72, "layer_strain_when_freed_percent": {"least": -0.2, "greatest": 0.2}, "layer_spacing_in_the_crystal_Å": 5.77, "shortest_contact_between_layers_Å": 2.23}, "structure": {"free_layer": {"layer_group_in_its_standard_setting": "pm11", "cell": {"a": 5.581, "b": 13.529, "gamma": 90.0}, "columns": ["element", "x", "y", "height_Å", "moment_within_its_sphere_μB"], "atoms": [["Cu", 0.9948, 0.25, -0.259, -0.66], ["Cu", 0.9948, 0.75, -0.259, 0.66], ["C", 0.0044, 0.0513, -1.448, 0.0], ["C", 0.0044, 0.4487, -1.448, 0.0], ["C", 0.0044, 0.5513, -1.448, 0.0], ["C", 0.0044, 0.9487, -1.448, 0.0], ["C", 0.5258, 0.25, -1.214, 0.0], ["C", 0.5258, 0.75, -1.214, 0.0], ["C", 0.4951, 0.25, 0.26, 0.0], ["C", 0.4951, 0.75, 0.26, 0.0], ["C", 0.9913, 0.0512, 0.853, 0.0], ["C", 0.9913, 0.4488, 0.853, 0.0], ["C", 0.9913, 0.5512, 0.853, 0.0], ["C", 0.9913, 0.9488, 0.853, 0.0], ["O", 0.3433, 0.25, -1.917, -0.01], ["O", 0.3433, 0.75, -1.917, 0.01], ["O", 0.7431, 0.25, -1.634, -0.07], ["O", 0.7431, 0.75, -1.634, 0.07], ["N", 0.9973, 0.1012, -0.298, -0.05], ["N", 0.9973, 0.3988, -0.298, -0.05], ["N", 0.9973, 0.6012, -0.298, 0.05], ["N", 0.9973, 0.8988, -0.298, 0.05], ["N", 0.2828, 0.25, 0.863, -0.05], ["N", 0.2828, 0.75, 0.863, 0.05], ["N", 0.6692, 0.25, 1.164, 0.0], ["N", 0.6692, 0.75, 1.164, 0.0], ["N", 0.3259, 0.25, 2.18, 0.0], ["N", 0.3259, 0.75, 2.18, 0.0], ["N", 0.5586, 0.25, 2.359, -0.01], ["N", 0.5586, 0.75, 2.359, 0.01], ["H", 0.0097, 0.0944, -2.359, 0.0], ["H", 0.0097, 0.4056, -2.359, 0.0], ["H", 0.0097, 0.5944, -2.359, 0.0], ["H", 0.0097, 0.9056, -2.359, 0.0], ["H", 0.9859, 0.0939, 1.769, 0.0], ["H", 0.9859, 0.4061, 1.769, 0.0], ["H", 0.9859, 0.5939, 1.769, 0.0], ["H", 0.9859, 0.9061, 1.769, 0.0]], "relaxed_in": "r²SCAN+rVV10"}, "bulk_crystal": {"cell": {"a": 5.594, "b": 6.753, "c": 11.638, "beta": 97.75}, "sites": [["Cu", "2e", 0.1129, 0.25, 0.2595], ["C", "2e", 0.5936, 0.25, 0.2067], ["C", "2e", 0.6599, 0.25, 0.3345], ["C", "4f", 0.0477, 0.6475, 0.166], ["C", "4f", 0.1791, 0.6474, 0.3618], ["O", "2e", 0.4934, 0.25, 0.3952], ["O", "2e", 0.8848, 0.25, 0.3736], ["N", "2e", 0.365, 0.25, 0.1567], ["N", "2e", 0.3704, 0.25, 0.0427], ["N", "2e", 0.5969, 0.25, 0.0244], ["N", "2e", 0.7415, 0.25, 0.1263], ["N", "4f", 0.1132, 0.547, 0.2635], ["H", "4f", -0.0079, 0.5647, 0.0876], ["H", "4f", 0.2329, 0.5641, 0.4403]], "relaxed_in": "r²SCAN+rVV10", "starting_structure": "a measured one from the Crystallography Open Database"}}, "ground_state": {"method": "r²SCAN+rVV10", "program": "dft", "energy_above_hull_meV_per_atom": 302, "magnetic_order": "antiferromagnetic"}, "notes_on_the_results": {"notes": ["The layer's gap comes out indirect, with its valence top at Γ and its conduction bottom at X, but by under 0.1 eV, too little for the method to settle.", "The layer's gap in HSE06 isn't given, since that is set up only for a layer with a gap of its own whose two faces' vacuum levels differ by under 0.5 eV.", "The cell given is the layer's magnetic one, with 2 times the area of its chemical cell."]}, "run_times": {"this_property": ["r²SCAN+rVV10 single point, 23 runs (spin-polarised): from 21 s (38 atoms, 8 k-points, cell with vacuum) to 44 s (76 atoms, 24 k-points) on 16 vCPUs (AMD EPYC), summing to 13 min.", "r²SCAN+rVV10 relaxation in a fixed cell, 9 runs (spin-polarised): from 36 s (38 atoms, 8 k-points, cell with vacuum, 6 steps) to 2.4 min (76 atoms, 24 k-points, 17 steps) on 16 vCPUs (AMD EPYC), summing to 12 min.", "r²SCAN+rVV10 single point with band energies, 2 runs (38 atoms, 8 k-points, spin-polarised, cell with vacuum): 59 s (bands at 15 k-points) and 85 s (bands at 36 k-points) on 16 vCPUs (AMD EPYC).", "Together these used 7.1 vCPU-hours."]}}